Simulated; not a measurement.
{"formula": "Rb3Nd2TbS6", "space_group": "C2/m", "property": "refractive index and optical absorption", "method": {"name": "r²SCAN+rVV10 by independent particles, moved to HSE06's gap, without excitons, local fields, phonons or spin–orbit coupling", "program": "our DFT code", "known_error": "We have no test with 4f electrons held in the core, and in our tests on 54 other crystals with direct gaps over 1.2 eV, it missed the refractive index measured below the gap by 3% on average."}, "notes": ["The 4f electrons of Nd and Tb are held in the core, so every transition from or to them is missing, and the real crystal can absorb light below these onsets.", "The onsets share the error of HSE06's gap. In our tests on six semiconductors with 4f electrons in the core, HSE06's gap was narrower than the measured one, mostly an edge of absorption, by 0.35 eV on average and by up to 0.6.", "Coordinates of k are in the reciprocal axes of the conventional cell.", "The remaining notes are on the crystal's structure and ground state.", "Nd and Tb are calculated as trivalent, with their 4f electrons held in the core, so those moments and levels are left out. Their PAW files are pslibrary's, regenerated with an added f projector that was set by agreement with VASP.", "The gap in r²SCAN+rVV10 is usually too narrow, but the 4f levels that are left out, above all Pr's and Tb's, can really lie inside a wide gap, and make the real one narrower still."], "values": {"refractive_index_at_long_wavelengths": 2.16, "electronic_permittivity": 4.66, "refractive_index_at_589_nm": 2.26, "refractive_index_at_589_nm_by_polarisation": {"perpendicular to the ab plane": 2.18, "along b": 2.31, "along a": 2.31}, "birefringence_at_long_wavelengths": 0.101, "birefringence_at_589_nm": 0.129, "abbe_number": 14, "onset_of_direct_absorption_at_1_per_μm_eV": 3.64, "onset_above_band_gap_eV": 0.5, "onset_of_direct_absorption_at_10_per_μm_eV": 3.74, "direct_absorption_at_589_nm_per_μm": 0, "efficiency_of_an_ideal_solar_cell_0.5_μm_thick_by_direct_absorption_percent": 0.7}, "structure": {"cell": {"a": 7.186, "b": 12.446, "c": 7.992, "beta": 107.45}, "sites": [["Rb", "2a", 0, 0, 0], ["Rb", "4g", 0, 0.3321, 0], ["Nd", "4h", 0, 0.1666, 0.5], ["Tb", "2d", 0, 0.5, 0.5], ["S", "4i", 0.2405, 0, 0.6983], ["S", "8j", 0.229, 0.3371, 0.6982]], "relaxed_in": "r²SCAN+rVV10", "starting_structure": "a calculated one from the Alexandria database"}, "ground_state": {"method": "r²SCAN+rVV10", "program": "our DFT code", "energy_above_hull_meV_per_atom": 3, "magnetic_order_without_4f_moments": "none"}, "notes_on_the_results": {"notes": ["Every transition is moved up by 0.62 eV, which makes the least direct gap 3.46 eV, as in HSE06. The band gap in HSE06 is 3.14 eV, and without phonons nothing is absorbed between the two.", "The transition across r²SCAN+rVV10's least direct gap, at a point near k = (0.5, 0.36, −0.47), is forbidden or nearly so: its Kane energy 2|p|²/m is under 0.01 eV. The first transition at that point whose mean Kane energy is 1 eV or more lies 0.24 eV higher.", "The polarisations' onsets lie close together: their spread, from where one reaches 1 per μm to where all do, is 0.02 eV.", "Up to 10 eV, the mean ε₂, smoothed by 0.1 eV, has peaks of 6.3 at 4.5 eV and 7.7 at 7.0 eV.", "Sunlight (AM1.5G) offers 1.2 mA/cm² above the band gap of 3.14 eV, of which a film 500 nm thick on a mirror, with no reflection at its front, absorbs 0.3 by direct transitions. With only the radiative loss of a perfect absorber with that gap, a film's efficiency would be 0.7%. With so indirect a gap a real film also absorbs with a phonon's help, as silicon does, and could be far more efficient."]}, "run_times": {"this_property": ["Our DFT code, HSE06 single point with band energies (12 atoms, 30 k-points, bands at 5 k-points): 3.3 min on 16 vCPUs (Intel Xeon).", "Our DFT code, r²SCAN+rVV10 single point with independent-particle optics (12 atoms, 48 k-points, 124 bands, k·p interpolation between the k-points): 2.5 min on 4 vCPUs (Intel Xeon).", "Our DFT code, r²SCAN+rVV10 single point with independent-particle optics (12 atoms, 48 k-points, 1 k-point for the optics, 41 empty bands): 43 s on 4 vCPUs (Intel Xeon).", "Together these used 66 vCPU-minutes."]}}